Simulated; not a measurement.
{"formula": "K2ZnSn2Se6", "space_group": "P4/ncc", "property": "relaxed structure and ground state", "method": {"name": "r²SCAN+D4", "program": "dft", "in_general": "The crystal is relaxed with density functional theory in a plane-wave PAW code, using r²SCAN+D4, with spin. That is r²SCAN, a meta-GGA functional, with the D4 correction for dispersion forces. DFT starts from a learned potential's guess (PET-MAD or PET-OMat) where that lies near the starting structure, and from the starting structure too where the guess goes far. A few collinear magnetic orders are tried wherever a moment survives, and the relaxation keeps the starting symmetry unless such an order lowers it. All this is at 0 K, for perfectly ordered crystals, without zero-point energy, spin–orbit coupling or a Hubbard U. D4 adds an attraction between pairs of atoms, whose strength goes by their elements, their numbers of neighbours and their estimated charges, and a term for triples. For many elements the pairs' strength can change abruptly with the number of neighbours, which put steps of up to 40 meV per atom in the energies of their measured crystals as we scaled the cells. Such steps turned up with Be, Na, Mg, K, Ca, Cr, Mn, Fe, Co, Ni, Rb, Sr, Tc, Ru, Pd, In, Sn, Cs, Ba, Eu, Re, Os, Tl and Pb, though seldom with some of them. Smaller ones, of up to about 7 meV per atom, also turned up with some of the other elements, most often Mo and W."}, "notes": ["The dispersion term of r²SCAN+D4 can change abruptly with an atom's number of neighbours. As we scaled measured crystals' cells, this put steps of up to 12 meV per atom in the energies of some with K, and of up to 7 meV per atom in the energies of some with Sn. We didn't check this crystal or its elements' references for such a step. One could make its cell and energy wrong."], "values": {"volume_Å3_per_atom": 29.98, "density_g_per_cm3": 4.3, "formation_energy_eV_per_atom": -0.854, "band_gap_eV": 1.92, "least_direct_gap_eV": 1.97, "magnetic_order": "none"}, "structure": {"origin_choice": 2, "cell": {"a": 8.199, "c": 19.623}, "sites": [["K", "4c", 0.25, 0.25, 0.0254], ["K", "4c", 0.25, 0.25, 0.3238], ["Zn", "4b", 0.75, 0.25, 0], ["Sn", "8e", 0.75, 0.25, 0.1613], ["Se", "8f", 0.0851, 0.9149, 0.25], ["Se", "16g", 0.0713, 0.5939, 0.0807]], "relaxed_in": "r²SCAN+D4", "starting_structure": "a measured one from the Crystallography Open Database", "before_relaxation": {"space_group": "P4/ncc", "origin_choice": 2, "cell": {"a": 8.151, "c": 19.57}, "sites": [["K", "4c", 0.25, 0.25, 0.0252], ["K", "4c", 0.25, 0.25, 0.3234], ["Zn", "4b", 0.75, 0.25, 0], ["Sn", "8e", 0.75, 0.25, 0.1617], ["Se", "8f", 0.0853, 0.9147, 0.25], ["Se", "16g", 0.0711, 0.5924, 0.0815]]}}, "measured": ["Measured at an unlisted temperature: a = 8.151 Å and c = 19.570 Å (Zhou et al., Dalton Transactions, 2016; COD 7038846). The relaxed volume is 1.5% larger. In the measured cell, the relaxed fractional coordinates put every atom within 0.02 Å of its measured place."], "notes_on_the_results": {"notes": ["Relaxed K₂ZnSn₂Se₆: space group P4/ncc, 44 atoms in the primitive cell, 29.98 Å³ per atom, 4.30 g/cm³", "Neighbours: K1 has 8 Se (4 at 3.36 and 4 at 3.59 Å). K2 has 8 Se (4 at 3.39 and 4 at 3.48 Å). Zn has 4 Se at 2.51 Å [ZnSe₄ tetrahedron, angles 102 to 113°]. Sn has 4 Se (2 at 2.51 and 2 at 2.59 Å) [SnSe₄ tetrahedron, angles 95 to 118°]. Se1 has 2 Sn at 2.59 Å (85° apart) and 2 K at 3.39 Å. Se2 has 1 Sn at 2.51 Å, 1 Zn at 2.51 Å (Sn–Se–Zn 78°) and 3 K (1 at 3.36, 1 at 3.48 and 1 at 3.59 Å). The shortest Zn–Sn distance is 3.17 Å, Sn–Sn 3.48 Å and K–K 3.96 Å.", "Formation energy: −0.854 eV per atom, from bcc K (space group Im-3m), hcp Zn (space group P6_3/mmc), grey Sn (space group Fd-3m) and trigonal Se (space group P3_121).", "Magnetism: no moments survive from a start with parallel spins.", "Band gap (r²SCAN+D4): 1.92 eV, indirect, from a point near k = (0.23, 0.23, 0) to Γ. At their nearest, the two edges' k-points lie 0.25 Å⁻¹ apart. The least direct gap is 1.97 eV, at Γ. Here k is in the reciprocal axes of the conventional cell."]}, "run_times": {"this_calculation": ["The learned potential PET-MAD, first guess at the structure, which DFT may not use (44 atoms): 12 s on 4 vCPUs (Intel Xeon).", "r²SCAN+D4 single point, 2 runs (44 atoms): 19 s (32 k-points) and 32 s (8 k-points, spin-polarised) on 16 vCPUs.", "r²SCAN+D4 relaxation (44 atoms, 8 k-points, 6 steps): 34 s on 16 vCPUs (Intel Xeon).", "r²SCAN+D4 single point with band energies, 2 runs (44 atoms, 8 k-points): 47 s (bands at 34 k-points) and 85 s (bands at 47 k-points) on 16 vCPUs (AMD EPYC).", "Together these used 59 vCPU-minutes."]}}